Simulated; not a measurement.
{"formula": "BaCuCr2O8", "space_group": "P-1", "property": "magnetic ordering temperature, exchange couplings and magnons", "method": {"name": "r²SCAN+U (U = 3 eV on Cu and 1 eV on Cr) fit to collinear orders' energies, with a classical Monte Carlo", "program": "The DFT code and UppASD 6.0.2", "known_error": "Our tests had too few crystals with such spins to give its error."}, "notes": ["These values belong to the calculated collinear order, which may well not be the real one, and another order would have others.", "The couplings are from the energies of collinear orders, with the relaxed crystal held. 14 runs were made, in cells of up to 24 atoms. The k-meshes have 36 to 40 points.", "They are fitted to E = −Σ J e·e over pairs of unit vectors, so a positive J favours parallel spins. There are 7 couplings, out to 9.1 Å, which take in those of longer bonds. The fit has no separate term for 3 bonds within that reach, the shortest at 8.52 Å, so their couplings are either missing or taken in by others. They have as many terms as there are energies, so nothing tests the fit.", "Without a U, this fit gave KCuF₃ five times its measured temperature, so with spins on Cu its temperatures may be far too high.", "The Curie–Weiss temperature is much rougher than an ordering temperature, and can have the wrong sign where couplings compete.", "A coupling's neighbours are the number of such pairs that an atom of its first site has, on average.", "With the same couplings, quantum spins S would have mean-field and Curie–Weiss temperatures (S + 1)/S times as large as these classical ones.", "With a U the couplings and magnons may still be too strong. Classical spins order too low, which can hide that in the temperature.", "The remaining notes are on the crystal's structure and ground state.", "In our tests on ten oxides and oxychlorides of divalent Cu, the gap in r²SCAN with a U missed measured ones by 0.4 eV on average, and was from 1.0 too narrow to 0.4 too wide.", "r²SCAN+U can choose the wrong magnetic order, or give one to a crystal that really has none.", "With a U, an order of the d orbitals can distort a crystal far more than it really does."], "caution": "Some of these results are doubtful; see the notes after them.", "structure": {"cell": {"a": 4.96, "b": 4.991, "c": 7.788, "alpha": 88.65, "beta": 71.93, "gamma": 62.09}, "sites": [["Ba", "1a", 0, 0, 0], ["Cu", "1g", 0, 0.5, 0.5], ["Cr", "2i", 0.4969, 0.2611, 0.7303], ["O", "2i", 0.1468, 0.7479, 0.3373], ["O", "2i", 0.2225, 0.5376, 0.6596], ["O", "2i", 0.3578, 0.3293, 0.9544], ["O", "2i", 0.4665, 0.0686, 0.3226]], "relaxed_in": "r²SCAN+U (U = 3 eV on Cu and 1 eV on Cr)", "starting_structure": "a calculated one from the Alexandria database"}, "values": {"curie_temperature_K": 1.7, "mean_field_temperature_K": 4.3, "curie_weiss_temperature_K": 4.3, "model_keeps_the_order": true, "magnon_bandwidth_meV": 4.6, "spin_wave_stiffness_meV_Å2": 2.3, "exchange_stiffness_pJ_per_m": 0.01, "mean_spins_with_what_they_induce_μB": {"Cu": 1.0}, "chief_couplings": [{"pair": "Cu–Cu", "distance_Å": 4.96, "neighbours": 2, "J_meV": 0.4}, {"pair": "Cu–Cu", "distance_Å": 4.99, "neighbours": 2, "J_meV": -0.02}, {"pair": "Cu–Cu", "distance_Å": 5.13, "neighbours": 2, "J_meV": 0.17}, {"pair": "Cu–Cu", "distance_Å": 7.79, "neighbours": 2, "J_meV": 0.0}, {"pair": "Cu–Cu", "distance_Å": 7.83, "neighbours": 2, "J_meV": 0.0}, {"pair": "Cu–Cu", "distance_Å": 8.05, "neighbours": 2, "J_meV": 0.0}, {"pair": "Cu–Cu", "distance_Å": 9.15, "neighbours": 2, "J_meV": 0.0}]}, "ground_state": {"method": "r²SCAN+U", "program": "dft", "energy_above_hull_meV_per_atom": 35, "magnetic_order": "ferromagnetic", "kind_of_order_is_decided_in_this_method": false}, "notes_on_the_results": {"notes": ["All of one atom's couplings add up to: Cu +1.10 meV.", "In the model this order is stable against every small turn, so no spiral, canting or other order lies lower.", "In one direction its order has next to no stiffness, since its layers or chains are hardly coupled or since couplings cancel, and a lone layer or chain of such spins never quite orders. So the Monte Carlo's figure is only an estimate: the temperature at which the order spreads across the finite sample that was simulated, or across one of its layers. Whether and where the real crystal orders would depend on its anisotropy and on quantum fluctuations, which are left out.", "The magnons are from linear spin-wave theory without anisotropy. Their stiffness is the geometric mean of three principal values that run from 0.11 to 23 meV Å².", "The remaining notes are on the crystal's structure and ground state.", "The crystal's relaxation began in space group R-3 with 12 atoms in the primitive cell, and didn't keep that symmetry.", "The magnetic order is undecided, since the lowest states are too close to rank with confidence."]}, "run_times": {"this_property": ["r²SCAN+U single point, 14 runs (24 atoms, spin-polarised): from 14 s (36 k-points) to 20 s (40 k-points) on 16 vCPUs (AMD EPYC), summing to 3.8 min.", "UppASD, classical Heisenberg Monte Carlo temperature scan with the model's ground state and spin waves (1 spin and 7 couplings per cell, supercells of some thousands of spins): 34 s on 16 vCPUs (AMD EPYC).", "Together these used 70 vCPU-minutes."]}}